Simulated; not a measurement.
{"material": "amorphous SiO₂/largely crystalline HfO₂ with an oxide layer of 75% Ga and 25% Be", "family": "dipole layers between amorphous silica and largely crystalline hafnia", "design": {"dopant": "Be", "codopant": "Ga", "share": 75}, "added_cations_1e14_per_cm2": {"Be": 1.81, "Ga": 5.44}, "method": "Learned potentials made this structure. NEP89 quenched the two films, and PET-MAD relaxed them, and then, with every mass set to 25 u, melted the middle of the stack at 5000 K, held it at 3200 K for 4.5 ps, cooled it to 1400 K in 9 ps and then to 100 K, and relaxed it. r²SCAN at 500 eV (PAW, Γ point, dipole correction) then relaxed it for up to 12 steps, towards 0.12 eV/Å. Atoms tagged 0 stayed where the potentials put them, and those tagged 2 moved as one body. The undoped stacks' and crystalline oxides' values were calculated beforehand in the DFT code, with the same PAW files. A threshold shift is the vacuum step of a blank, which is the same stack with a layer of HfO₂, less this stack's.", "check_against_measurements": "This method missed its check: for six elements, differences between mean shifts were 0.32 V off, where 0.25 was allowed and predicting no change gives 0.44. That supports a large change's direction, and not its size. The other quantities are unchecked. No measured shift was compared for Be. No measured shift was compared for Ga.", "limits": "There is no silicon channel, gate metal or fixed charge, and the layer was put at the interface by hand. The potentials have no explicit long-range electrostatics. PET-MAD's energies favour large dipoles more than r²SCAN's do, so it probably exaggerates differences between layers. The slab's free faces can set its gap. The melt's height is fixed by an assumed volume for each oxide, which the added thickness mostly repeats.", "note": "This is one small glass. Its step scatters from glass to glass by 0.6 to 1.2 V, depending on the layer, so only the mean of many is a prediction. A state's shares are as the DFT code divides it among the atoms, and another division would give other shares.", "zero_of_the_shifts": "The blank only adds HfO₂ to HfO₂, which should shift nothing, yet its vacuum step lies 0.26 ± 0.05 V from that of the stack with no layer, for an unknown cause. So the zero of these shifts is unsure by about that much, and those from the blank were mostly more negative than the measured ones.", "threshold_shift_of_all_cells_V": {"mean": 0.163, "standard_error": 0.08, "cells": 128, "mean_from_the_stack_with_no_layer": 0.428}, "r2SCAN": {"vacuum_step_hafnia_less_silica_eV": -1.528, "slab_gap_eV": 4.108, "highest_filled_state_shares": {"O": 0.94, "Si": 0.01, "Hf": 0.04, "Ga": 0.01, "Be": 0.0}, "lowest_empty_state_shares": {"O": 0.44, "Si": 0.01, "Hf": 0.49, "Ga": 0.06, "Be": 0.01}, "threshold_shift_V": 0.1, "largest_force_left_eV_per_angstrom": 0.102, "dopants": {"Be": {"effective_coordination_number": 2.95, "oxygen_bond_angstrom": 1.559, "share_of_its_oxygens_on_Si": 0.5, "share_of_its_oxygens_on_Hf": 0.67}, "Ga": {"effective_coordination_number": 3.96, "oxygen_bond_angstrom": 1.873, "share_of_its_oxygens_on_Si": 0.33, "share_of_its_oxygens_on_Hf": 0.71}}, "Si_O_Si_bridges": 43, "oxygens_on_one_Si": 10, "O_O_bonds": 0}, "structure_from_the_learned_potentials": {"cell_angstrom": [10.5, 10.5, 28.0], "elements": "O Si Si Si O O O Si O O O Si Si O Si O Si Si Si O Si O O Si O O O Si Si O O O O O Si O O Si O O Si O O O O Si O O Si O O O O Si O Si O O O Si Si O O Si O O O O O O O O O O O O O O O Hf O O O Hf O O O Hf O O Hf O Hf O O O O Hf O O O Hf O O Hf O O Hf Hf Hf O O O Hf O Hf O O O O O Hf Hf Hf Hf O O O Hf Hf O O Hf O O O Hf Hf Hf O Hf O O O Ga Be O O O Ga O O O Ga O O Ga O Ga O Ga O Be", "tags": "0011110000011011100100011010011000111010011111001101010011111000110111101221211111121212122121112112222112212112212122121212211112221222112122211111111111111111111", "positions_angstrom": [[3.377, 3.662, 5.741], [4.443, 4.417, 6.725], [7.179, 6.586, 8.935], [8.238, 0.106, 13.204], [6.596, 8.18, 11.968], [2.051, 6.41, 12.061], [4.053, 10.207, 8.19], [3.452, 9.07, 7.187], [10.32, 10.194, 5.555], [0.429, 7.787, 6.838], [9.6, 4.135, 7.053], [2.981, 10.225, 12.039], [4.705, 0.459, 9.535], [0.727, 4.237, 5.098], [3.239, 4.459, 14.74], [4.273, 2.004, 9.772], [1.126, 7.708, 12.513], [1.226, 7.245, 8.187], [0.24, 4.218, 8.171], [3.689, 4.732, 13.241], [5.361, 7.169, 6.67], [0.87, 9.965, 8.01], [9.397, 2.346, 5.064], [9.758, 6.864, 10.454], [0.855, 1.012, 9.914], [4.699, 8.564, 6.283], [8.118, 2.565, 10.601], [9.644, 3.925, 5.466], [10.428, 0.563, 8.685], [1.89, 9.038, 11.947], [8.961, 0.281, 9.347], [4.219, 6.012, 6.602], [7.773, 5.666, 7.697], [6.551, 6.678, 5.678], [1.307, 2.063, 11.041], [7.855, 1.656, 13.631], [10.148, 3.376, 9.347], [0.819, 9.331, 6.51], [9.712, 9.96, 13.332], [2.749, 7.837, 8.025], [1.814, 3.294, 5.944], [8.48, 7.366, 9.562], [2.246, 1.188, 12.064], [3.918, 9.93, 13.403], [6.996, 5.68, 12.868], [3.494, 5.656, 11.948], [6.019, 4.172, 6.333], [0.948, 5.666, 8.283], [7.789, 0.936, 10.27], [6.344, 0.578, 9.549], [9.992, 1.498, 7.432], [9.418, 5.237, 10.775], [1.41, 1.772, 5.534], [3.624, 3.487, 9.708], [2.364, 9.515, 6.059], [7.235, 5.285, 6.188], [4.638, 6.784, 12.044], [2.118, 3.227, 10.26], [0.517, 7.56, 9.623], [9.43, 3.572, 10.759], [6.263, 6.606, 11.778], [4.112, 3.984, 8.25], [5.928, 7.349, 8.198], [10.37, 1.303, 5.85], [6.521, 5.972, 10.288], [0.028, 2.829, 11.757], [1.483, 3.366, 7.542], [10.124, 7.49, 11.91], [4.089, 10.152, 10.831], [10.022, 5.267, 13.648], [3.947, 4.758, 10.677], [8.346, 4.826, 5.071], [1.072, 4.229, 19.135], [3.478, 5.335, 21.118], [10.477, 0.084, 21.115], [8.546, 3.846, 18.412], [6.977, 7.863, 20.928], [4.331, 9.285, 17.761], [0.131, 4.169, 16.603], [3.344, 0.446, 18.724], [5.385, 3.724, 18.055], [2.637, 3.302, 17.187], [10.329, 9.181, 16.946], [10.478, 3.861, 22.504], [1.694, 1.415, 19.293], [8.726, 2.568, 22.875], [7.399, 1.617, 17.035], [1.727, 1.198, 21.398], [5.238, 1.21, 19.239], [5.226, 7.82, 22.884], [3.478, 3.86, 22.501], [8.286, 7.091, 15.31], [5.229, 1.197, 21.398], [8.146, 4.314, 15.514], [1.698, 6.723, 19.216], [8.903, 9.149, 19.119], [3.476, 2.609, 20.915], [8.466, 2.243, 15.341], [2.001, 9.26, 18.912], [1.731, 5.008, 22.935], [3.477, 0.082, 21.112], [8.727, 6.453, 21.415], [1.727, 2.567, 22.869], [5.333, 6.92, 19.282], [3.414, 7.749, 18.702], [8.728, 10.264, 22.932], [10.478, 5.337, 21.122], [7.278, 7.851, 18.82], [10.476, 9.117, 22.511], [1.543, 1.858, 16.043], [7.252, 9.114, 17.203], [5.227, 2.566, 22.87], [10.47, 2.613, 20.917], [8.872, 5.429, 17.142], [5.228, 5.007, 22.934], [0.166, 8.118, 18.666], [10.468, 7.864, 20.929], [8.725, 7.821, 22.89], [2.13, 3.245, 14.575], [6.976, 2.611, 20.916], [1.674, 10.495, 15.156], [8.727, 1.2, 21.401], [6.872, 2.483, 18.747], [5.23, 6.449, 21.412], [6.979, 3.86, 22.503], [8.675, 1.378, 19.28], [10.371, 2.328, 14.79], [2.493, 8.011, 16.372], [8.836, 0.019, 17.578], [3.478, 9.116, 22.507], [6.979, 5.336, 21.12], [1.729, 10.263, 22.929], [10.397, 2.742, 18.863], [5.226, 10.262, 22.93], [1.725, 7.821, 22.882], [8.729, 5.009, 22.936], [3.53, 9.527, 15.757], [1.684, 5.195, 17.608], [6.978, 9.115, 22.51], [10.471, 1.471, 17.302], [1.728, 6.45, 21.412], [6.978, 0.082, 21.115], [3.475, 7.86, 20.927], [6.956, 6.295, 17.406], [7.073, 8.453, 15.485], [1.804, 7.14, 15.286], [8.957, 0.214, 15.584], [7.771, 0.126, 11.653], [7.091, 9.717, 14.037], [5.386, 5.542, 17.878], [0.09, 6.566, 17.262], [5.214, 8.424, 15.048], [3.324, 0.865, 16.754], [5.541, 8.982, 13.208], [8.82, 6.619, 19.14], [4.51, 4.126, 15.649], [10.496, 9.647, 14.991], [1.043, 7.898, 14.159], [0.392, 4.118, 14.647], [2.179, 5.618, 15.31], [8.31, 5.683, 14.093], [3.633, 5.968, 17.65], [4.158, 3.495, 16.993]]}, "structure_after_r2SCAN": {"cell_angstrom": [10.5, 10.5, 28.0], "elements": "O Si Si Si O O O Si O O O Si Si O Si O Si Si Si O Si O O Si O O O Si Si O O O O O Si O O Si O O Si O O O O Si O O Si O O O O Si O Si O O O Si Si O O Si O O O O O O O O O O O O O O O Hf O O O Hf O O O Hf O O Hf O Hf O O O O Hf O O O Hf O O Hf O O Hf Hf Hf O O O Hf O Hf O O O O O Hf Hf Hf Hf O O O Hf Hf O O Hf O O O Hf Hf Hf O Hf O O O Ga Be O O O Ga O O O Ga O O Ga O Ga O Ga O Be", "tags": "0011110000011011100100011010011000111010011111001101010011111000110111101221211111121212122121112112222112212112212122121212211112221222112122211111111111111111111", "positions_angstrom": [[3.377, 3.662, 5.741], [4.443, 4.417, 6.725], [7.17, 6.576, 8.931], [8.259, 0.062, 13.159], [6.582, 8.156, 11.906], [2.047, 6.408, 12.016], [4.053, 10.207, 8.19], [3.452, 9.07, 7.187], [10.32, 10.194, 5.555], [0.429, 7.787, 6.838], [9.6, 4.135, 7.053], [2.982, 10.21, 12.027], [4.703, 0.46, 9.528], [0.727, 4.237, 5.098], [3.24, 4.422, 14.661], [4.268, 2.002, 9.765], [1.123, 7.697, 12.484], [1.226, 7.245, 8.187], [0.24, 4.218, 8.171], [3.657, 4.666, 13.149], [5.361, 7.169, 6.67], [0.87, 9.965, 8.01], [9.397, 2.346, 5.064], [9.744, 6.857, 10.443], [0.851, 1.005, 9.919], [4.699, 8.564, 6.283], [8.121, 2.551, 10.6], [9.644, 3.925, 5.466], [10.428, 0.563, 8.685], [1.89, 9.026, 11.923], [8.958, 0.278, 9.328], [4.219, 6.012, 6.602], [7.773, 5.666, 7.697], [6.551, 6.678, 5.678], [1.305, 2.05, 11.049], [7.875, 1.61, 13.592], [10.155, 3.367, 9.342], [0.819, 9.331, 6.51], [9.737, 9.922, 13.273], [2.749, 7.837, 8.025], [1.814, 3.294, 5.944], [8.459, 7.363, 9.569], [2.24, 1.169, 12.067], [3.926, 9.901, 13.38], [6.996, 5.664, 12.846], [3.482, 5.648, 11.902], [6.019, 4.172, 6.333], [0.948, 5.666, 8.283], [7.788, 0.927, 10.253], [6.337, 0.586, 9.544], [9.992, 1.498, 7.432], [9.401, 5.228, 10.757], [1.41, 1.772, 5.534], [3.617, 3.482, 9.697], [2.364, 9.515, 6.059], [7.235, 5.285, 6.188], [4.638, 6.754, 12.055], [2.123, 3.215, 10.278], [0.497, 7.561, 9.611], [9.428, 3.562, 10.748], [6.256, 6.58, 11.754], [4.112, 3.984, 8.25], [5.928, 7.349, 8.198], [10.37, 1.303, 5.85], [6.506, 5.936, 10.269], [0.026, 2.825, 11.752], [1.483, 3.366, 7.542], [10.118, 7.474, 11.899], [4.085, 10.151, 10.819], [10.031, 5.221, 13.581], [3.931, 4.79, 10.612], [8.346, 4.826, 5.071], [1.084, 4.204, 19.062], [3.53, 5.317, 21.053], [10.529, 0.066, 21.05], [8.586, 3.807, 18.344], [7.029, 7.845, 20.863], [4.37, 9.26, 17.712], [0.178, 4.125, 16.52], [3.389, 0.427, 18.657], [5.432, 3.694, 17.953], [2.678, 3.252, 17.124], [10.355, 9.136, 16.888], [10.53, 3.843, 22.439], [1.731, 1.392, 19.219], [8.778, 2.55, 22.81], [7.426, 1.559, 16.984], [1.78, 1.18, 21.332], [5.289, 1.19, 19.179], [5.279, 7.802, 22.818], [3.53, 3.842, 22.435], [8.324, 7.055, 15.258], [5.282, 1.179, 21.333], [8.186, 4.274, 15.455], [1.749, 6.692, 19.147], [8.943, 9.118, 19.069], [3.528, 2.591, 20.849], [8.498, 2.191, 15.291], [2.042, 9.233, 18.854], [1.784, 4.99, 22.869], [3.53, 0.064, 21.047], [8.78, 6.435, 21.35], [1.779, 2.549, 22.803], [5.381, 6.889, 19.216], [3.459, 7.717, 18.636], [8.78, 10.246, 22.866], [10.531, 5.319, 21.057], [7.33, 7.813, 18.761], [10.529, 9.099, 22.445], [1.57, 1.819, 15.973], [7.283, 9.07, 17.147], [5.28, 2.548, 22.805], [10.522, 2.595, 20.852], [8.925, 5.382, 17.08], [5.28, 4.989, 22.868], [0.212, 8.082, 18.6], [10.521, 7.846, 20.864], [8.777, 7.803, 22.825], [2.14, 3.202, 14.512], [7.028, 2.593, 20.85], [1.69, 10.452, 15.109], [8.779, 1.183, 21.335], [6.919, 2.452, 18.676], [5.282, 6.431, 21.346], [7.031, 3.842, 22.438], [8.718, 1.345, 19.219], [10.391, 2.269, 14.718], [2.536, 7.967, 16.324], [8.866, -0.025, 17.524], [3.53, 9.098, 22.442], [7.032, 5.318, 21.055], [1.781, 10.245, 22.864], [10.446, 2.688, 18.801], [5.279, 10.245, 22.864], [1.777, 7.803, 22.817], [8.782, 4.991, 22.87], [3.553, 9.492, 15.702], [1.728, 5.151, 17.544], [7.03, 9.097, 22.444], [10.492, 1.439, 17.22], [1.78, 6.432, 21.347], [7.031, 0.065, 21.05], [3.528, 7.843, 20.861], [7.01, 6.251, 17.356], [7.102, 8.405, 15.434], [1.816, 7.102, 15.252], [8.982, 0.163, 15.529], [7.776, 0.09, 11.617], [7.118, 9.663, 13.985], [5.431, 5.514, 17.8], [0.142, 6.525, 17.192], [5.237, 8.381, 15.003], [3.353, 0.832, 16.686], [5.553, 8.946, 13.171], [8.876, 6.59, 19.074], [4.517, 4.096, 15.561], [10.515, 9.601, 14.933], [1.052, 7.867, 14.131], [0.394, 4.06, 14.568], [2.201, 5.585, 15.241], [8.33, 5.649, 14.047], [3.68, 5.92, 17.598], [4.193, 3.467, 16.91]]}, "run_times": ["melt and quench of 2 cells with the learned potential PET-MAD, 64 runs (163 atoms): 2,956 to 6,486 s each on 4 vCPUs (AMD EPYC).", "r²SCAN relaxation, 128 runs (163 atoms): 114 to 1,093 s each on 16 vCPUs (AMD EPYC, Intel Xeon).", "HSE06 single point, 4 runs (163 atoms): 380 to 1,127 s each on 16 vCPUs (AMD EPYC, Intel Xeon)."]}